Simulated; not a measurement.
{"fragment": "MoHF5", "formula": "MoHF5", "face": "Mo(110)", "about": "Part of a network of reactions for the thermal atomic layer deposition of Mo on itself. The slab was cut from the crystal at rev-vdW-DF2's lattice (a = 3.149 Å), and is 6.7 Å thick, with its lowest 50% of atoms held. In rev-vdW-DF2's tests of this slab with Cl, CO and an adatom, a finer k-mesh than the energies' moved an energy of adsorption by up to 0.03 eV (1.5%), a wider cell (where the site was the same) by 0.02 eV (0.8%), and more held layers by 0.02 eV (0.9%), where the percentages are of those energies' mean size. ", "method": "Plane-wave PAW DFT. rev-vdW-DF2 made the structures and vibrations, from starts that learned potentials proposed, and r²SCAN+rVV10, optB88-vdW and RPBE are single points on those structures. optB88-vdW is close kin to rev-vdW-DF2, so their agreement shows little, and RPBE has no dispersion, so it binds large fragments too weakly. A star marks what is adsorbed. Each fragment is alone in its cell on a clean face, where a film that grows is crowded and rough. Energies are electronic, with no zero-point energy unless they say so. The slab is Mo64, with its lowest 32 atoms held, in a cell of 1.12 nm² by 25 Å, with a dipole correction. Its k-mesh is 2×2 shifted for structures and 3×3 for energies, which are extrapolated from a Gaussian smearing of 0.2 eV. Each energy had a search for lower electronic states. rev-vdW-DF2's also tested for a magnet, and the other methods have spin only where it found one. Free molecules and solids were relaxed in rev-vdW-DF2 too, in cells and meshes of their own, and each method has one cutoff for them and the slab. Atoms count as bonded within 1.22 times the sum of their covalent radii plus 0.1 Å, and hollows of different stacking aren't told apart. Wavenumbers are with the slab held still, so by the reduced mass the stretch of a bond to one of its atoms is too low, by up to about half where that atom is much the lighter.", "search": "The learned potential PET-MAD relaxed 112 starts, which were made by docking it at random sites. It then tried 96 changes to the lowest. Another learned potential relaxed 144 more starts. DFT relaxed 4 of the proposed structures.", "known_errors": ["Against 9 binding energies of H, O and small molecules on Ru, Rh and Ir, derived from measurements, the mean absolute error was 0.33 eV (29% of the mean size) in rev-vdW-DF2, 0.49 (43%) in r²SCAN+rVV10, 0.33 (29%) in optB88-vdW and 0.29 (25%) in RPBE. In rev-vdW-DF2, all of them were too strong. RPBE's error is mostly that of NH₃ and two alkanes, which it binds too weakly or not at all. In rev-vdW-DF2, 7 differences between them of over 0.2 eV (0.61 on average) were 25% off, and 100% had the right sign. So rev-vdW-DF2 missed our pass mark (0.2 eV and 25%, with differences under 50% off and 85% right in sign). Trends between faces are barely tested. No measured case had a halogen, a precursor or a large ligand, or was on Mo or a compound.", "In all 26 whole reactions that were checked against tabulated enthalpies (of metal halides, carbonyls and RuO₄), all four methods put the way from the gaseous precursor to the film too far uphill, by a mean 1.6 to 1.9 eV a molecule (47% to 57% of the mean size). Their spread doesn't show this error, and how it's shared among the steps is unknown.", "A random 75 early fragments were searched again, about three times as hard and from another seed. In rev-vdW-DF2 that found a state over 0.1 eV lower (3% of a mean formation energy) in 6 of them, by at most 0.8 eV. The larger ones among them had had about 50 to 65 starts on PET-MAD, where later ones have 112."], "first_starts_that_became_something_else_on_PET-MAD": {"MoF4* + F* + H*": 42, "MoHF3* + 2 F*": 29, "MoF5* + H*": 9, "MoHF4* + F*": 7, "others": 8}, "formation_energy_eV": {"reaction": "Mo(solid) + 5 HF(g) → MoHF5* + 2 H2(g)", "rev-vdW-DF2": -4.49, "r²SCAN+rVV10": -5.33, "optB88-vdW": -4.92, "RPBE": -2.97, "range": "2.36 eV, 53% of their mean size (0.84 eV without RPBE)", "signs": "agree"}, "in_rev-vdW-DF2": {"bonded": "Mo to 4 Mo; F to 1 Mo (×4); H to 3 Mo", "bonds_to_the_slab_Å": {"Mo1–Mo(s)": [2.74, 2.74, 2.95, 3.01], "F2–Mo(s)": [2.12], "F3–Mo(s)": [2.12], "F4–Mo(s)": [2.12], "F6–Mo(s)": [2.14], "H7–Mo(s)": [1.89, 1.89, 2.03]}, "own_bonds_Å": {"Mo1–F2": 2.05, "Mo1–F3": 2.04, "Mo1–F4": 2.04, "Mo1–F5": 1.9, "Mo1–F6": 2.04, "Mo1–H7": 1.89}, "bader_charge_e": -1.9, "bader_charges_e": {"Mo1": 1.85, "F2": -0.67, "F3": -0.67, "F4": -0.67, "F5": -0.6, "F6": -0.67, "H7": -0.48}, "work_function_eV": {"clean": 4.84, "with_it": 5.85}, "d_band_centre_of_the_bonded_atoms_when_clean_eV": -0.21, "moment_of_the_cell_μB": 0.77, "largest_move_of_a_slab_atom_Å": 0.31, "wavenumbers_cm-1": "70 82 88 121 144 156 164 170 202 305 315 317 330 436 451 454 478 589 616 1118 1513", "poses_and_their_eV_above_it_on_the_structures_mesh": [["Mo to 4 Mo; F to 1 Mo (×4); H to 3 Mo", 0.0], ["Mo to 4 Mo; F to 2 Mo; F to 1 Mo (×3); H to 3 Mo", 0.13], ["Mo to 4 Mo; F to 1 Mo (×4); H to 3 Mo", 0.64]], "structure_Å": "Mo1 0.00 0.00 2.10; F2 -1.67 1.18 2.22; F3 -1.16 -1.67 2.21; F4 1.19 1.65 2.21; F5 -0.05 0.03 4.00; F6 1.66 -1.17 2.23; H7 0.18 -0.13 0.23; Mo(s) -1.08 -1.52 0.10; Mo(s) -1.77 1.25 0.10; Mo(s) 1.83 -1.30 0.10; Mo(s) 1.08 1.53 0.10"}, "doubts": ["Some of these results are doubtful; see the notes after them."], "notes_on_the_results": {"doubts": ["In DFT 1 of its 4 starts didn't stay whole, and the lowest of those became MoHF4* + F*, so this minimum may be a high and short-lived one, whose energy is no guide to how strongly the face binds it."]}, "run_times": ["a search for a fragment's poses with the learned potential PET-MAD (71 atoms): 790 s on 16 vCPUs (AMD EPYC).", "relaxations with a learned potential, and not DFT (71 atoms): 21 s on one shared H100.", "rev-vdW-DF2 relaxation of a slab, 5 runs (64 to 71 atoms): 29 to 833 s each on 16 vCPUs (AMD EPYC, Intel Xeon).", "rev-vdW-DF2 single point on a slab, with a search for lower electronic states, 3 runs (64 to 71 atoms): 20 to 359 s each on 16 vCPUs (AMD EPYC).", "r²SCAN+rVV10 single point on a slab, with a search for lower electronic states, 2 runs (64 to 71 atoms): 166 to 1,129 s each on 16 vCPUs (AMD EPYC, Intel Xeon).", "optB88-vdW single point on a slab, with a search for lower electronic states, 2 runs (64 to 71 atoms): 41 to 1,404 s each on 16 vCPUs (AMD EPYC, Intel Xeon).", "RPBE single point on a slab, with a search for lower electronic states, 2 runs (64 to 71 atoms): 45 to 577 s each on 16 vCPUs (AMD EPYC, Intel Xeon).", "rev-vdW-DF2 force constants of an adsorbate by finite differences in the DFT code, 2 runs (71 atoms): 588 to 599 s each on 16 vCPUs (AMD EPYC, Intel Xeon)."]}